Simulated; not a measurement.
{"formula": "CoHf6Br15", "space_group": "Im-3m", "property": "band gap", "method": {"name": "HSE06, without phonons or spin–orbit coupling, but for the values that name the coupling", "program": "dft", "known_error": "In our tests on eight compounds of Cr, Fe, Co or Ni without moments, HSE06's gap was always wider than the measured one, by 0.5 to 2.3 eV, about as much as it lay above plain r²SCAN's."}, "notes": ["If this gap lies between the filled and the empty d levels of Co, HSE06 may overstate it, since in pyrite it sets such levels over 1 eV farther apart than GW does (Zhang and Jiang, 2021, Front. Chem. 9, 747972).", "The change that spin–orbit coupling makes to the gap is from HSE06 made self-consistent with it."], "structure": {"cell": {"a": 10.585}, "sites": [["Co", "2a", 0, 0, 0], ["Hf", "12e", 0.2301, 0, 0], ["Br", "6b", 0, 0.5, 0.5], ["Br", "24h", 0, 0.2508, 0.2508]], "relaxed_in": "r²SCAN+rVV10", "starting_structure": "a guess, made by putting other elements into another crystal's structure, and relaxing or resizing it with learned potentials"}, "values": {"band_gap_eV": 1.94, "gap_type": "direct", "valence_top_at": "Γ", "conduction_bottom_at": "Γ", "least_direct_gap_eV": 1.94, "band_gap_with_spin_orbit_eV": 1.85, "least_direct_gap_with_spin_orbit_eV": 1.85}, "ground_state": {"method": "r²SCAN+rVV10", "program": "dft", "energy_above_hull_meV_per_atom": 0, "band_gap_eV": 1.45, "band_gap_with_spin_orbit_eV": 1.35, "magnetic_order": "none"}, "run_times": {"this_property": ["HSE06 single point with band energies (22 atoms, 3×3×3 k-mesh, bands at 3 k-points): 23 s on 16 vCPUs (AMD EPYC).", "HSE06 single point (22 atoms, 2×2×2 k-mesh): 9 s on 16 vCPUs (AMD EPYC).", "HSE06+SOC single point (22 atoms, 2×2×2 k-mesh): 1.9 min on 32 vCPUs (Intel Xeon).", "Together these used 70 vCPU-minutes."]}}